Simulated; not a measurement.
{"formula": "K3Ce3MgSe8", "space_group": "R-3m", "property": "magnetic ground state among collinear orders", "method": {"name": "r²SCAN+rVV10", "program": "dft", "known_error": "On compounds of Ce, Yb and the actinides in our tests, it told rightly whether a magnet has a net moment or is an antiferromagnet in 29 of 41, and gave moments to 30 of 43 that have no magnetic order. Its competing phases and elements may have used any of our builds. Put on one zero, their energies agreed within 0.13 meV per atom in nine of ten, but about one magnetic run in fifty ended in another state."}, "notes": ["The moments are spins alone, and a site's is that within a sphere whose radius is about 0.4 of its atom's shortest bond.", "The polarisation is averaged over about 0.1 eV.", "r²SCAN leaves the 4f electron of trivalent Ce at the Fermi level, which can make an insulator a metal. A partly filled 4f shell has several states in r²SCAN, and a calculation can end in one that is up to 0.1 eV per atom above the lowest.", "r²SCAN+rVV10 can give a metal moments that are too large, or that the real one lacks, and can choose the wrong order.", "The moment on Ce is the spin alone, without the orbital moment, which opposes the spin and is usually larger."], "caution": "Some of these results are doubtful; see the notes after them.", "structure": {"cell": {"a": 8.382, "c": 22.835}, "sites": [["K", "9d", 0.5, 0, 0.5], ["Ce", "9e", 0.5, 0, 0], ["Mg", "3a", 0, 0, 0], ["Se", "6c", 0, 0, 0.2624], ["Se", "18h", 0.164, 0.836, 0.0666]], "relaxed_in": "r²SCAN+rVV10", "starting_structure": "a calculated one from the Alexandria database"}, "values": {"magnetic_order": "ferromagnetic", "kind_of_order_is_decided_in_this_method": false, "net_moment_μB_per_formula_unit": 1.0, "magnetisation_T": 0.025, "site_moments_μB": {"Ce": 0.42}, "spin_polarisation_at_fermi_level_percent": 100, "whole_band_gap_of_the_insulating_spin_eV": 1.55, "list_of_orders": [{"order": "spins opposed in none of the Ce–Ce pairs at 4.19 Å and all at 7.99 Å", "energy_meV_per_magnetic_atom": -0.4}, {"order": "parallel spins", "energy_meV_per_magnetic_atom": 0}, {"order": "spins opposed in 2/3 of the Ce–Ce pairs at 4.19 Å and 1/3 at 7.99 Å", "energy_meV_per_magnetic_atom": 2.6}, {"order": "spins opposed in 2/3 of the Ce–Ce pairs at 4.19 Å and 2/3 at 7.99 Å", "energy_meV_per_magnetic_atom": 2.7}]}, "ground_state": {"method": "r²SCAN+rVV10", "program": "dft", "energy_above_hull_meV_per_atom": 67}, "notes_on_the_results": {"notes": ["By their coarse meshes of k-points, the list's energies can be several meV off.", "The magnetic order is undecided, since the lowest states are too close to rank with confidence. One of them has opposed spins and no net moment, and the values are for another.", "No state is clearly lower than this one, of those found from five collinear starts. The list's distances and energies, per Ce, are from rougher runs with fewer k-points, on the structure relaxed from parallel spins. With the full k-points, and relaxed only where that promised a gain, the best other state lies 0.1 meV per Ce lower. That is so slight that parallel spins are shown by convention. The list leaves out the state without moments, which lies at +90.", "The ground state's Fermi level lies less than 0.1 eV above a gap of about 0.7 eV, with 1 electron between them for every 15 atoms, and less than 0.1 eV below a gap of about 0.4 eV, with 2 holes between them for every 15 atoms. It is a half-metal, with its gap in the minority spin."]}}